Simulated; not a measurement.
{"series": "Permittivity and gap: rutile TiO₂ with 1 Y for Ti in 16 formula units, made neutral, in the lowest arrangement found, stress-free", "what_changes": "what makes it neutral", "about": "These values are gathered from the members' own records, and the series may have further members that aren't given here. A pair of members is compared in the methods that have both. The methods disagree on it if two put it in opposite orders, each by more than any stated margin, and it's otherwise too close to tell if one is within that margin. Signs are counted likewise. A percentage is null where the mean size is within the margin. Agreement between methods doesn't show that they're right.", "quantities": [{"quantity": "1000 over the mean static permittivity", "methods_and_checks": ["DFT in VASP at 0 K, in small ordered cells, from structures that the learned potential PET-MAD proposed. Each functional has its own relaxations. A ferroelectric cell's permittivity is that of one frozen domain. So a dopant or strain that makes it more polar can lower it here, and yet raise it at room temperature, by bringing the Curie point nearer. No such permittivity has a check against measurements. Of the checks against measurements that bear on such cells, r²SCAN+rVV10 passed 1 and missed 3, as the members' records say. It missed the check of changes with doping and alloying. A doped cell is one arrangement in one shape of cell, either of which can decide the sign of a change. Undoped rutile TiO₂ is much too soft here. Its permittivity in r²SCAN+rVV10 is about 270 along a and 440 along c, against a measured 90 and 167 at room temperature, and 115 and 251 at 4 K (Samara and Peercy). So it probably turns polar too readily with strain or dopants. In PBEsol even the stress-free crystal distorts, by its vibration at (½, ½, ¼), which the real one doesn't."], "agreement": {"margin": 0.3, "all methods": {"on_each_pair's_order": {"agree": 13, "disagree": 9, "too_close_to_tell": 6}}}}, {"quantity": "the permittivity between fields of ±1 MV/cm along the most polarisable axis", "methods_and_checks": ["DFT in VASP at 0 K, in small ordered cells, from structures that the learned potential PET-MAD proposed. Each functional has its own relaxations. Of the checks against measurements that bear on such cells, r²SCAN+rVV10 passed none and missed 1, as the members' records say. A doped cell is one arrangement in one shape of cell, either of which can decide the sign of a change."], "agreement": {"margin": 6.9, "all methods": {"on_each_pair's_order": {"agree": 9, "disagree": 13, "too_close_to_tell": 6}}}}, {"quantity": "the gap, in eV", "methods_and_checks": ["DFT in VASP at 0 K, in small ordered cells, from structures that the learned potential PET-MAD proposed. Each functional has its own relaxations, but for the hybrids and any G₀W₀, which are on the r²SCAN+rVV10 structures. Of the checks against measurements that bear on such cells, HSE06 passed 1 and missed none, as the members' records say. A doped cell is one arrangement in one shape of cell, either of which can decide the sign of a change."], "agreement": {"margin": 0.02, "all methods": {"on_each_pair's_order": {"agree": 16, "disagree": 5, "too_close_to_tell": 7}}}}]}